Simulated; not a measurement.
{"formula": "ScCoIn", "space_group": "Cmcm", "property": "magnetic ordering temperature, exchange couplings and magnons", "method": {"name": "r²SCAN linear response, with a classical Monte Carlo", "program": "The DFT code and UppASD 6.0.2"}, "notes": ["The spins are turned slightly, with all the electrons free to relax, and the energy is mapped on E = −Σ J e·e over pairs of unit vectors, so a positive J favours parallel spins.", "The Curie–Weiss temperature is much rougher than an ordering temperature, and can have the wrong sign where couplings compete.", "A coupling's neighbours are the number of such pairs that an atom of its first site has, on average.", "The remaining notes are on the crystal's structure and ground state.", "r²SCAN puts the magnetic metals Cr, Fe and Co too low in energy beside many of their compounds, so one that has been made can seem unstable, most of all where that element is among its competing phases.", "r²SCAN can give a metal moments that are too large, or that the real one lacks, and can choose the wrong order."], "caution": "Some of these results are doubtful; see the notes after them.", "values": {"curie_temperature_K": 411, "mean_field_temperature_K": 539, "curie_weiss_temperature_K": 539, "model_keeps_the_order": true, "magnon_bandwidth_meV": 403, "spin_wave_stiffness_meV_Å2": 670, "exchange_stiffness_pJ_per_m": 5.9, "mean_spins_with_what_they_induce_μB": {"Co": 1.19}, "chief_couplings": [{"pair": "Co–Co", "distance_Å": 3.15, "neighbours": 4, "J_meV": 25.4}, {"pair": "Co–Co", "distance_Å": 4.41, "neighbours": 2, "J_meV": 1.9}, {"pair": "Co–Co", "distance_Å": 4.47, "neighbours": 2, "J_meV": -3.6}, {"pair": "Co–Co", "distance_Å": 5.89, "neighbours": 4, "J_meV": 3.9}, {"pair": "Co–Co", "distance_Å": 6.06, "neighbours": 2, "J_meV": 3.1}, {"pair": "Co–Co", "distance_Å": 6.28, "neighbours": 4, "J_meV": 3.0}, {"pair": "Co–Co", "distance_Å": 7.39, "neighbours": 8, "J_meV": 1.6}]}, "structure": {"cell": {"a": 4.412, "b": 10.916, "c": 4.471}, "sites": [["Sc", "4c", 0, 0.1119, 0.25], ["Co", "4c", 0, 0.7582, 0.25], ["In", "4c", 0, 0.3946, 0.25]], "relaxed_in": "r²SCAN", "starting_structure": "a calculated one from the Alexandria database"}, "ground_state": {"method": "r²SCAN", "program": "dft", "energy_above_hull_meV_per_atom": 35, "magnetic_order": "ferromagnetic"}, "notes_on_the_results": {"notes": ["In this calculation it is a metal. The moment on Sc (0.23 μB) counts as induced, and not as a spin. Induced moments are by Hirshfeld's partitioning.", "All of one atom's couplings add up to: Co +139 meV. The model fades them out between 12 and 24 Å, and each sum is of the faded ones, though the chief couplings are given whole.", "In the model this order is stable against every small turn, so no spiral, canting or other order lies lower.", "Moments this small change their size as they turn, which the model leaves out, so the temperatures may be wrong by a factor of two or more.", "The magnons are from linear spin-wave theory without anisotropy. Their stiffness is the geometric mean of three principal values that run from 530 to 1000 meV Å². The higher magnons would be broadened by the electrons' spin flips. The model holds these small moments at a fixed size, so its magnons may be far off.", "The response is on a k-mesh of 972 points, with a smearing of 0.1 eV.", "A metal's distant couplings converge slowly. In our test on 142 metals of up to 16 atoms, by the force theorem, a k-mesh 1.5 times as fine, with the couplings faded out by 36 Å, changed the mean-field temperature by a median 1%. It changed those stiffnesses and magnon speeds that we would give as values by a median 3%, and one in ten by over 14%, and it reversed the order's stability against small turns in 9 of the metals."]}, "run_times": {"this_property": ["r²SCAN single point (6 atoms, 144 k-points, spin-polarised, light settings): 9 s on 4 vCPUs (Intel Xeon).", "r²SCAN single point with exchange couplings (6 atoms, 972 k-points, spin-polarised): 4.4 min on 8 vCPUs (Intel Xeon).", "UppASD, classical Heisenberg Monte Carlo temperature scan with the model's ground state and spin waves (2 spins and 1,072 couplings per cell, supercells of some thousands of spins): 3.9 min on 4 vCPUs (AMD EPYC).", "Together these used 51 vCPU-minutes."]}}